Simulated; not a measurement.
{"formula": "CoSb3(PO4)6", "space_group": "P1", "property": "electric field gradients and quadrupole couplings", "method": {"name": "r²SCAN+U (U = 2.3 eV on Co)", "program": "dft", "known_error": "In our tests on 74 crystals, none a known magnet or with a U, 83 quadrupole couplings lay typically 10% from the measured ones, but small ones can be far off, and in four salts with nearly degenerate d orbitals Fe's Mössbauer splittings were mostly 1.6 to 3 times too large."}, "notes": ["The gradients are for atoms at rest. Vzz is the tensor's principal value of largest size. A coupling is the size of eQVzz/h, for the isotope's tabulated quadrupole moment Q (Stone, IAEA, INDC(NDS)-0833, 2021). A site's number counts its element's sites in the structure's order.", "Spin–orbit coupling is left out, which can move the gradients at and beside Sb. In our tests it moved some heavy elements' by next to nothing, and Bi's in Bi₂Se₃ by over half.", "The gradients are those of the magnetic state, whose order, uneven filling of the orbitals or slight distortion can give a site a gradient or an asymmetry that the structure's symmetry forbids. Where it makes a site's atoms differ, the largest is given. An NQR line leaves out the hyperfine field of that order, which would split it.", "The remaining notes are on the crystal's structure and ground state.", "In our tests on oxides, the gap in r²SCAN with a U missed measured ones by 0.5 eV on average, and was about as often too wide as too narrow.", "r²SCAN+U can choose the wrong magnetic order, or give one to a crystal that really has none.", "With a U, an order of the d orbitals can distort a crystal far more than it really does."], "caution": "Some of these results are doubtful; see the notes after them.", "structure": {"cell": {"a": 8.275, "b": 8.282, "c": 8.826, "alpha": 90.08, "beta": 117.94, "gamma": 119.79}, "sites": [["Co", "1a", 0, 0, 0], ["Sb", "1a", 0.0089, 0.5035, 0.5137], ["Sb", "1a", 0.5814, 0.7887, 0.3701], ["Sb", "1a", 0.5914, 0.2934, 0.8877], ["P", "1a", 0.0794, 0.1826, 0.6972], ["P", "1a", 0.0809, 0.3944, 0.1874], ["P", "1a", 0.5049, 0.1086, 0.189], ["P", "1a", 0.5135, 0.8939, 0.6988], ["P", "1a", 0.7943, 0.6829, 0.1884], ["P", "1a", 0.7995, 0.6147, 0.697], ["O", "1a", 0.0182, 0.1887, 0.1507], ["O", "1a", 0.026, 0.1665, 0.8386], ["O", "1a", 0.1082, 0.4589, 0.3665], ["O", "1a", 0.1472, 0.3847, 0.6675], ["O", "1a", 0.2704, 0.1608, 0.7388], ["O", "1a", 0.2833, 0.7571, 0.6709], ["O", "1a", 0.3029, 0.5392, 0.2063], ["O", "1a", 0.3239, 0.1353, 0.1442], ["O", "1a", 0.4451, 0.9054, 0.2095], ["O", "1a", 0.4884, 0.8513, 0.5157], ["O", "1a", 0.562, 0.1243, 0.0426], ["O", "1a", 0.5696, 0.1041, 0.7339], ["O", "1a", 0.609, 0.4794, 0.0427], ["O", "1a", 0.6272, 0.4633, 0.7358], ["O", "1a", 0.6563, 0.6269, 0.5116], ["O", "1a", 0.6685, 0.7624, 0.2059], ["O", "1a", 0.6753, 0.8643, 0.8461], ["O", "1a", 0.7173, 0.2589, 0.3707], ["O", "1a", 0.883, 0.0247, 0.513], ["O", "1a", 0.9106, 0.652, 0.3718], ["O", "1a", 0.9132, 0.5238, 0.673], ["O", "1a", 0.9144, 0.4275, 0.0359], ["O", "1a", 0.9589, 0.8172, 0.1454], ["O", "1a", 0.9718, 0.8091, 0.8392]], "relaxed_in": "r²SCAN+U (U = 2.3 eV on Co)", "starting_structure": "a calculated one from the Materials Project"}, "values": {"sites": {"Co": {"Vzz_1e21_V_per_m2": 22.9, "asymmetry": 0.07, "isotope": "59Co", "quadrupole_coupling_size_MHz": 232, "highest_NQR_line_MHz": 49.8}, "Sb1": {"Vzz_1e21_V_per_m2": -0.97, "asymmetry": 0.9, "Vzz_axis": "at 18° to its shortest bond (to O)", "isotope": "121Sb", "quadrupole_coupling_size_MHz": 12.7, "highest_NQR_line_MHz": 3.42}, "Sb2": {"Vzz_1e21_V_per_m2": -1.33, "asymmetry": 0.14, "Vzz_axis": "at 46° to its shortest bond (to O)", "isotope": "121Sb", "quadrupole_coupling_size_MHz": 17.5, "highest_NQR_line_MHz": 5.24}, "Sb3": {"Vzz_1e21_V_per_m2": -0.47, "asymmetry": 0.77, "Vzz_axis": "towards a neighbouring O", "isotope": "121Sb", "quadrupole_coupling_size_MHz": 6.13, "highest_NQR_line_MHz": 1.69}, "P1": {"Vzz_1e21_V_per_m2": -3.79, "asymmetry": 0.18}, "P2": {"Vzz_1e21_V_per_m2": -3.46, "asymmetry": 0.56}, "P3": {"Vzz_1e21_V_per_m2": -3.63, "asymmetry": 0.5}, "P4": {"Vzz_1e21_V_per_m2": -3.52, "asymmetry": 0.22}, "P5": {"Vzz_1e21_V_per_m2": -4.01, "asymmetry": 0.46}, "P6": {"Vzz_1e21_V_per_m2": -3.37, "asymmetry": 0.22}, "O1": {"Vzz_1e21_V_per_m2": 9.92, "asymmetry": 0.17, "isotope": "17O", "quadrupole_coupling_size_MHz": 6.14, "highest_NQR_line_MHz": 1.83}, "O2": {"Vzz_1e21_V_per_m2": 9.38, "asymmetry": 0.17, "isotope": "17O", "quadrupole_coupling_size_MHz": 5.8, "highest_NQR_line_MHz": 1.73}, "O3": {"Vzz_1e21_V_per_m2": 14.2, "asymmetry": 0.21, "isotope": "17O", "quadrupole_coupling_size_MHz": 8.78, "highest_NQR_line_MHz": 2.61}, "O4": {"Vzz_1e21_V_per_m2": 13.4, "asymmetry": 0.48, "isotope": "17O", "quadrupole_coupling_size_MHz": 8.27, "highest_NQR_line_MHz": 2.38}, "O5": {"Vzz_1e21_V_per_m2": 14.0, "asymmetry": 0.31, "isotope": "17O", "quadrupole_coupling_size_MHz": 8.66, "highest_NQR_line_MHz": 2.55}, "O6": {"Vzz_1e21_V_per_m2": 13.4, "asymmetry": 0.47, "isotope": "17O", "quadrupole_coupling_size_MHz": 8.3, "highest_NQR_line_MHz": 2.39}, "O7": {"Vzz_1e21_V_per_m2": 13.3, "asymmetry": 0.44, "isotope": "17O", "quadrupole_coupling_size_MHz": 8.23, "highest_NQR_line_MHz": 2.38}, "O8": {"Vzz_1e21_V_per_m2": 10.1, "asymmetry": 0.25, "isotope": "17O", "quadrupole_coupling_size_MHz": 6.26, "highest_NQR_line_MHz": 1.86}, "O9": {"Vzz_1e21_V_per_m2": 13.3, "asymmetry": 0.43, "isotope": "17O", "quadrupole_coupling_size_MHz": 8.24, "highest_NQR_line_MHz": 2.39}, "O10": {"Vzz_1e21_V_per_m2": 14.1, "asymmetry": 0.15, "isotope": "17O", "quadrupole_coupling_size_MHz": 8.73, "highest_NQR_line_MHz": 2.61}, "O11": {"Vzz_1e21_V_per_m2": 12.6, "asymmetry": 0.39, "isotope": "17O", "quadrupole_coupling_size_MHz": 7.8, "highest_NQR_line_MHz": 2.27}, "O12": {"Vzz_1e21_V_per_m2": 13.9, "asymmetry": 0.33, "isotope": "17O", "quadrupole_coupling_size_MHz": 8.59, "highest_NQR_line_MHz": 2.53}, "O13": {"Vzz_1e21_V_per_m2": 12.7, "asymmetry": 0.37, "isotope": "17O", "quadrupole_coupling_size_MHz": 7.86, "highest_NQR_line_MHz": 2.3}, "O14": {"Vzz_1e21_V_per_m2": 13.9, "asymmetry": 0.31, "isotope": "17O", "quadrupole_coupling_size_MHz": 8.61, "highest_NQR_line_MHz": 2.54}, "O15": {"Vzz_1e21_V_per_m2": 13.9, "asymmetry": 0.19, "isotope": "17O", "quadrupole_coupling_size_MHz": 8.61, "highest_NQR_line_MHz": 2.56}, "O16": {"Vzz_1e21_V_per_m2": 13.3, "asymmetry": 0.46, "isotope": "17O", "quadrupole_coupling_size_MHz": 8.2, "highest_NQR_line_MHz": 2.37}, "O17": {"Vzz_1e21_V_per_m2": 9.66, "asymmetry": 0.16, "isotope": "17O", "quadrupole_coupling_size_MHz": 5.98, "highest_NQR_line_MHz": 1.78}, "O18": {"Vzz_1e21_V_per_m2": 14.1, "asymmetry": 0.23, "isotope": "17O", "quadrupole_coupling_size_MHz": 8.72, "highest_NQR_line_MHz": 2.59}, "O19": {"Vzz_1e21_V_per_m2": 14.0, "asymmetry": 0.17, "isotope": "17O", "quadrupole_coupling_size_MHz": 8.66, "highest_NQR_line_MHz": 2.58}, "O20": {"Vzz_1e21_V_per_m2": 14.0, "asymmetry": 0.25, "isotope": "17O", "quadrupole_coupling_size_MHz": 8.7, "highest_NQR_line_MHz": 2.58}, "O21": {"Vzz_1e21_V_per_m2": 13.3, "asymmetry": 0.47, "isotope": "17O", "quadrupole_coupling_size_MHz": 8.24, "highest_NQR_line_MHz": 2.38}, "O22": {"Vzz_1e21_V_per_m2": 12.7, "asymmetry": 0.38, "isotope": "17O", "quadrupole_coupling_size_MHz": 7.87, "highest_NQR_line_MHz": 2.3}, "O23": {"Vzz_1e21_V_per_m2": 9.69, "asymmetry": 0.16, "isotope": "17O", "quadrupole_coupling_size_MHz": 6.0, "highest_NQR_line_MHz": 1.79}, "O24": {"Vzz_1e21_V_per_m2": 9.66, "asymmetry": 0.28, "isotope": "17O", "quadrupole_coupling_size_MHz": 5.98, "highest_NQR_line_MHz": 1.77}}}, "ground_state": {"method": "r²SCAN+U", "program": "dft", "energy_above_hull_meV_per_atom": 0, "magnetic_order": "ferromagnetic", "kind_of_order_is_decided_in_this_method": false}, "notes_on_the_results": {"notes": ["By Löwdin's projections, Sb1's p orbital along the axis of Vzz holds 0.55 electrons, and the two across it 0.55 each on average; Sb2's p orbital along the axis of Vzz holds 0.55 electrons, and the two across it 0.55 each on average; Sb3's p orbital along the axis of Vzz holds 0.55 electrons, and the two across it 0.55 each on average. These counts move charge from anions to cations, so they compare only between sites with like neighbours, and to about 0.03 electron. In our tests an imbalance of under 0.2 electron followed the gradient poorly.", "Where the asymmetry is near 1, Vzz's sign and axis say little.", "The remaining notes are on the crystal's structure and ground state.", "The crystal's structure is within 0.1 Å of space group R3.", "The crystal's relaxation began in space group R3 with 34 atoms in the primitive cell, and didn't keep that symmetry.", "The magnetic order is undecided, since the lowest states are too close to rank with confidence. The spins lie 8.3 Å or more apart and hardly couple, so they would be paramagnetic at all but the lowest temperatures.", "The electrons with a U may settle in several states, and this is the lowest that a search found in this cell."]}, "run_times": {"this_property": ["r²SCAN+U single point with electric field gradients (34 atoms, 108 k-points, spin-polarised): 3.6 min on 16 vCPUs (Intel Xeon).", "r²SCAN+U single point (34 atoms, 108 k-points, spin-polarised): 4.5 min on 16 vCPUs (Intel Xeon).", "Together these used 2.2 vCPU-hours."]}}